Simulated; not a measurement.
{"formula": "K3Zn2F8", "space_group": "R-3m", "property": "relaxed structure and formation energy", "method": {"name": "r²SCAN", "program": "dft", "known_error": "On oxides and halides in our tests, it missed measured formation enthalpies by 0.07 eV per atom and volumes by 1% on average. Its competing phases and elements may have used any of our builds. Put on one zero, their energies agreed within 0.13 meV per atom in nine of ten, but about one magnetic run in fifty ended in another state."}, "notes": ["A learned potential took the relaxation's first steps, and DFT finished it. No distortion of lower symmetry was looked for, except any that an order of spins or orbitals brings, so the crystal may be unstable against one.", "The hull is built from a list of measured and predicted phases of these elements, in the same method. Most of those were relaxed by a learned potential and then loosely by DFT, which in a few left the potential's cell as it was.", "The states at the Fermi level are averaged over about 0.1 eV.", "A label such as K1 counts that element's sites, in the structure's order.", "The formation energy is relative to bcc K, hcp Zn and F₂ molecules.", "Our list of phases has no other structure of this formula, so none was compared.", "Without a U, r²SCAN can turn an insulating oxide or halide with moments into a metal.", "r²SCAN can give a metal moments that are too large, or that the real one lacks, and can choose the wrong order."], "caution": "Some of these results are doubtful; see the notes after them.", "structure": {"cell": {"a": 5.794, "c": 21.643}, "sites": [["K", "3a", 0, 0, 0], ["K", "6c", 0, 0, 0.2004], ["Zn", "6c", 0, 0, 0.4035], ["F", "6c", 0, 0, 0.3179], ["F", "18h", 0.1616, 0.8384, 0.1022]], "relaxed_in": "r²SCAN", "before_relaxation": {"source": "a calculated one from the Alexandria database", "space_group": "R-3m", "cell": {"a": 6.021, "c": 21.783}, "sites": [["K", "3a", 0, 0, 0], ["K", "6c", 0, 0, 0.1994], ["Zn", "6c", 0, 0, 0.4042], ["F", "6c", 0, 0, 0.3175], ["F", "18h", 0.1632, 0.8368, 0.1017]]}}, "values": {"formation_energy_eV_per_atom": -2.536, "energy_above_hull_meV_per_atom": 125, "cohesive_energy_eV_per_atom": 3.5, "band_gap_eV": 0.0, "states_at_fermi_level_per_eV_per_atom": 0.83, "unenhanced_sommerfeld_coefficient_mJ_per_K2_per_mol_of_atoms": 1.95, "density_g_per_cm3": 3.17, "volume_Å3_per_atom": 16.13, "magnetic_order": "ferromagnetic", "kind_of_order_is_decided_in_this_method": false, "net_moment_μB_per_formula_unit": 1.0, "dimensions_of_bonding": 3, "is_polar": false, "nearest_neighbours_Å": {"Zn–F": 1.85, "K–F": 2.54}, "neighbours": {"K1": "12 F (6 at 2.74 and 6 at 3.36 Å) [distorted KF₁₂ icosahedron]", "K2": "10 F (1 at 2.54, 3 at 2.67 and 6 at 2.97 Å)", "Zn": "4 F (1 at 1.85 and 3 at 1.86 Å) [ZnF₄ tetrahedron]", "F1": "1 Zn at 1.85 Å and 4 K (1 at 2.54 and 3 at 3.36 Å)", "F2": "1 Zn at 1.86 Å and 4 K (1 at 2.67, 1 at 2.74 and 2 at 2.97 Å)"}, "shortest_distances_of_other_pairs_Å": {"K–Zn": 3.61, "K–K": 3.65}, "lowest_mixture_of_other_formulas": [{"formula": "K2ZnF5", "space_group": "Pnma", "share_of_atoms": 0.615, "formation_energy_eV_per_atom": -2.552, "structure_is_by_analogy": true}, {"formula": "KZnF3", "space_group": "Pm-3m", "share_of_atoms": 0.385, "formation_energy_eV_per_atom": -2.836, "structure_is_from": "the Materials Project"}], "energy_above_that_mixture_meV_per_atom": 125}, "notes_on_the_results": {"notes": ["The magnetic order is undecided, since a rougher run with opposed spins, which are slight within the atomic spheres, ended near or below parallel spins and wasn't followed up."]}, "run_times": {"relaxation_and_ground_state": ["The learned potential PET-MAD, first guess at the structure, which DFT may not use (13 atoms): 9 s on 4 vCPUs (AMD EPYC).", "r²SCAN single point, 8 runs (13 atoms): from 8 s (108 k-points, light settings) to 22 s (500 k-points) on 4 vCPUs (Intel Xeon), summing to 1.9 min.", "r²SCAN single point, 5 runs (spin-polarised): from 6 s (26 atoms, 50 k-points, light settings) to 12 s (13 atoms, 500 k-points) on 16 vCPUs (Intel Xeon), summing to 47 s.", "r²SCAN relaxation (13 atoms, 196 k-points, spin-polarised, 6 steps): 18 s on 16 vCPUs (Intel Xeon).", "r²SCAN single point with band energies, 2 runs (13 atoms, 500 k-points, spin-polarised): 16 s (bands at 3 k-points) and 25 s (bands at 151 k-points) on 16 vCPUs (Intel Xeon).", "Together these used 36 vCPU-minutes."]}}